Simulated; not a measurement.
{"formula": "TiVCP", "space_group": "P6_3mc", "property": "orbital make-up of the electronic states", "method": {"name": "r²SCAN, with Löwdin's projections of the states", "program": "our DFT code", "known_error": "In our tests on 61 crystals, our DFT code and VASP agreed within 0.05 eV on a centre and 1 point on a share nine times in ten, but another choice of orbitals often changes a share by 10 to 60% of itself, and typically moves a centre by 0.1 eV, or by 0.3 for an early metal's d and 0.7 for a metal's p."}, "notes": ["Our DFT code projects the states on free atoms' orbitals, made orthogonal by Löwdin's method, and our own script averages over energy, so counts and shares are approximate.", "A shell's centre is the mean energy of the middle 80% of its filled states, over all its element's atoms, and its marks are the means around their 10% and 90% points. Its count includes its share of the bonds, so a formally empty shell has one too.", "Energies are from the Fermi level, and states are counted down to −17 eV. A shell may have gaps between its marks, so its centre is a mean and needn't be a level. Weight in a distant band can pull a mark far out, and the centre too.", "Densities of states are of both spins, and are converged to about 5%, except beside narrow peaks and in dips. Those at the Fermi level are averaged over about 0.1 eV, so beside a steep edge they take in its tail.", "The rest of the states lies in shells that aren't named, such as most elements' outer s, or in no orbital, as between the atoms. Most metals' empty p shells aren't projected on, so their neighbours' counts and shares take in part of that weight."], "values": {"filled_shells": {"Ti 3d": {"electrons_per_atom": 2.9, "centre_eV": -2.96, "lower_mark_eV": null, "upper_mark_eV": -0.6}, "V 3d": {"electrons_per_atom": 3.9, "centre_eV": -2.82, "lower_mark_eV": -7.0, "upper_mark_eV": -0.5}, "C 2p": {"electrons_per_atom": 3.3, "centre_eV": -3.91, "lower_mark_eV": -5.6, "upper_mark_eV": -2.6}, "P 3p": {"electrons_per_atom": 3.7, "centre_eV": -3.89, "lower_mark_eV": -6.4, "upper_mark_eV": -1.4}}, "states_at_the_fermi_level_per_eV_per_atom": 0.21, "mean_states_per_eV_per_atom_in_ranges_from_the_fermi_level": {"−1.5 to 0 eV": 0.43, "−0.3 to 0 eV": 0.25, "0 to 0.3 eV": 0.24, "0 to 1.5 eV": 0.53}, "shares_at_the_fermi_level_percent": {"V 3d": 54, "Ti 3d": 32, "P 3p": 6, "C 2p": 4, "the rest": 4}, "states_at_the_fermi_level_per_eV_per_atom_of_its_element": {"Ti 3d": 0.27, "V 3d": 0.46, "C 2p": 0.032, "P 3p": 0.051}}, "structure": {"cell": {"a": 3.118, "c": 11.154}, "sites": [["Ti", "2b", "1/3", "2/3", 0], ["V", "2b", "1/3", "2/3", 0.3009], ["C", "2a", 0, 0, 0.3975], ["P", "2b", "1/3", "2/3", 0.6582]], "relaxed_in": "r²SCAN", "starting_structure": "a calculated one from the Open Quantum Materials Database"}, "ground_state": {"method": "r²SCAN", "program": "our DFT code", "energy_above_hull_meV_per_atom": 0, "magnetic_order": "none"}, "notes_on_the_results": {"notes": ["Part of Ti 3d lies far down, among the s bands, which pull its lower mark down to −7.9 eV, so that isn't given as a value.", "Within 1.5 eV of the Fermi level the density of states, per eV and atom and averaged over about 0.1 eV, is highest (1.40) at the upper end of that range. Within 1.5 eV of the Fermi level it is lowest (0.20) at −0.05 eV."]}, "run_times": {"this_property": ["Our DFT code, r²SCAN single point with density of states (8 atoms, 676 k-points, 3,456-point k-mesh for the density of states): 40 s on 4 vCPUs (AMD EPYC)."]}}